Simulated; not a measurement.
{"formula": "TaPtCuZn", "space_group": "F-43m", "property": "relaxed structure and formation energy", "method": {"name": "r²SCAN", "program": "dft", "known_error": "On alloys and other crystals with few anions or none in our tests, it missed measured formation enthalpies by 0.05 eV per atom and volumes by 1.5% on average. Its competing phases and elements may have used any of our builds. Put on one zero, their energies agreed within 0.13 meV per atom in nine of ten, but about one magnetic run in fifty ended in another state."}, "notes": ["A learned potential took the relaxation's first steps, and DFT finished it. No distortion of lower symmetry was looked for, except any that an order of spins or orbitals brings, so the crystal may be unstable against one.", "The values with spin–orbit coupling rest on a further run, with no atom moved. All the others leave it out.", "The hull is built from a list of measured and predicted phases of these elements, in the same method. Most of those were relaxed by a learned potential and then loosely by DFT, which in a few left the potential's cell as it was.", "In our tests the cohesive energies of 22 transition metals missed by 0.4 eV per atom on average, and a compound carries its elements' errors in proportion.", "The states at the Fermi level are averaged over about 0.1 eV.", "The formation energy is relative to bcc Ta, fcc Pt, fcc Cu and hcp Zn.", "Our list of phases has no other structure of this formula, so none was compared."], "values": {"formation_energy_eV_per_atom": -0.344, "energy_above_hull_meV_per_atom": 64, "cohesive_energy_eV_per_atom": 5.09, "band_gap_eV": 0.0, "states_at_fermi_level_per_eV_per_atom": 0.27, "unenhanced_sommerfeld_coefficient_mJ_per_K2_per_mol_of_atoms": 0.64, "density_g_per_cm3": 14.31, "volume_Å3_per_atom": 14.65, "magnetic_order": "none", "formation_energy_with_spin_orbit_eV_per_atom": -0.344, "band_gap_with_spin_orbit_eV": 0.0, "states_at_fermi_level_with_spin_orbit_per_eV_per_atom": 0.24, "dimensions_of_bonding": 3, "is_polar": false, "nearest_neighbours_Å": {"Pt–Zn": 2.67, "Ta–Cu": 2.67, "Ta–Pt": 2.67}, "neighbours": {"Ta": "4 Pt at 2.67 Å, 4 Cu at 2.67 Å and 6 Zn at 3.08 Å", "Pt": "4 Ta at 2.67 Å, 4 Zn at 2.67 Å and 6 Cu at 3.08 Å", "Cu": "4 Ta at 2.67 Å, 4 Zn at 2.67 Å and 6 Pt at 3.08 Å", "Zn": "4 Pt at 2.67 Å, 4 Cu at 2.67 Å and 6 Ta at 3.08 Å"}, "lowest_mixture_of_other_formulas": [{"formula": "Cu3Zn", "space_group": "Pm-3m", "share_of_atoms": 0.333, "formation_energy_eV_per_atom": -0.076, "structure_is_by_analogy": true}, {"formula": "TaPt2Zn", "space_group": "P4/mmm", "share_of_atoms": 0.333, "formation_energy_eV_per_atom": -0.695, "structure_is_from": "Alexandria"}, {"formula": "Ta3Pt", "space_group": "Pm-3n", "share_of_atoms": 0.222, "formation_energy_eV_per_atom": -0.46, "structure_is_by_analogy": true}, {"formula": "PtZn3", "space_group": "I4/mmm", "share_of_atoms": 0.111, "formation_energy_eV_per_atom": -0.441, "structure_is_from": "the Materials Project"}], "energy_above_that_mixture_meV_per_atom": 64}, "structure": {"cell": {"a": 6.165}, "sites": [["Ta", "4a", 0, 0, 0], ["Pt", "4c", 0.25, 0.25, 0.25], ["Cu", "4d", 0.75, 0.75, 0.75], ["Zn", "4b", 0.5, 0.5, 0.5]], "relaxed_in": "r²SCAN", "before_relaxation": {"source": "a calculated one from the Open Quantum Materials Database", "space_group": "F-43m", "cell": {"a": 6.21}, "sites": [["Ta", "4a", 0, 0, 0], ["Pt", "4c", 0.25, 0.25, 0.25], ["Cu", "4d", 0.75, 0.75, 0.75], ["Zn", "4b", 0.5, 0.5, 0.5]]}}, "notes_on_the_results": {"notes": ["No lower state came from starting with parallel spins.", "It has no gap, as the valence and conduction bands overlap, by at least 0.42 eV.", "With spin–orbit coupling it has no gap, as the valence and conduction bands overlap by at least 0.38 eV. Without it there is none, as they overlap by at least 0.42 eV. The two overlaps come from different k-points, so a change in them needn't all be the coupling's."]}, "run_times": {"relaxation_and_ground_state": ["The learned potential PET-MAD, first guess at the structure, which DFT may not use (4 atoms): 10 s on 4 vCPUs (AMD EPYC).", "r²SCAN single point, 4 runs (4 atoms): from 6 s (8×8×8 k-mesh, light settings) to 8 s (8×8×8 k-mesh, spin-polarised, light settings) on 4 vCPUs, summing to 29 s.", "r²SCAN relaxation, 2 runs (4 atoms): 8 s (9×9×9 k-mesh, 6 steps) and 20 s (15×15×15 k-mesh, 4 steps) on 4 vCPUs.", "r²SCAN single point with band energies, 4 runs (4 atoms, 9×9×9 k-mesh): from 6 s (bands at 16 k-points) to 19 s (bands at 377 k-points) on 4 vCPUs, summing to 40 s.", "r²SCAN single point with density of states (4 atoms, 13×13×13 k-mesh): 10 s on 4 vCPUs (AMD EPYC).", "r²SCAN+SOC single point with density of states (4 atoms, 13×13×13 k-mesh): 9 s on 16 vCPUs (AMD EPYC).", "r²SCAN+SOC single point with band energies (4 atoms, 13×13×13 k-mesh, bands at 10 k-points): 26 s on 4 vCPUs (AMD EPYC).", "Together these used 12 vCPU-minutes."]}}